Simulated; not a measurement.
{"formula": "LiNbO3", "space_group": "R3c", "property": "point defect", "of": {"defect": "Zr on Li's site"}, "method": {"name": "r²SCAN supercell at one k-point, searched from several starting structures in PBEsol, corrected for its size, and set against HSE06's band edges, with the energies of the states that are stable or nearly so from a larger supercell of 190 atoms", "program": "VASP 6.6.1, with our DFT code for the band edges and the permittivity, and pydefect 0.10.1 for the correction", "known_error": "Twenty-nine levels of Ti to Cu, nearly all in tetrahedral semiconductors, were 0.2 eV from measured ones on average, but both in gaps of over 3.5 eV were 0.8 too high; formation energies were 0.5 eV off for Schottky and Frenkel pairs, nearly all in halides, and a like calculation of neutral oxygen vacancies was 0.8 eV off; those tests had no larger supercell and no 4d or 5d guest."}, "notes": ["Charges from +3 to +1 were calculated, in a supercell of 80 atoms whose images lie 10.3 Å apart. There, at one mean-value k-point, away from Γ, VASP relaxed twelve defect structures with PBEsol, and then, with r²SCAN, the best at each charge that the defect held. A relaxation stops, often at its first step in the second functional, once it is predicted to gain under 4 meV more in the first or 8 meV in the second, and that gain is counted. One that runs out of steps may have up to 50 meV left. The size correction (after Kumagai and Oba) uses a static permittivity of 24 to 39 by axis.", "Where Zr has a partly filled d or f shell, its levels are less sure, since r²SCAN misplaces such a shell.", "Each charge's spin was chosen at a k-point that splits degenerate levels, and in PBEsol unless another came close there, so a higher one may be the true one. Only the nearest neighbours are listed, so longer bonds may be left out. In such a compound of Nb, HSE06's gap may be too wide as well as too narrow, and the levels' depths err with it. The edges' error also passes into the formation energies of charged states, and of those with a shallow or localised carrier.", "The remaining notes are on the crystal's structure and ground state.", "In a wide-gap oxide of Ti, V, Nb, Ta, Mo or W, the gap in r²SCAN is typically 0 to 15% below the measured edge of absorption, by our tests."], "caution": "Some of these results are doubtful; see the notes after them.", "values": {"host_band_gap_eV": 5.03, "stable_charges": [3, 2, 1], "further_charges_may_be_stable": true, "transition_levels": [{"charges": "+3/+2", "above_valence_band_eV": 4.21, "below_conduction_band_eV": 0.83, "kind": "electron localised at the defect"}, {"charges": "+2/+1", "above_valence_band_eV": null, "below_conduction_band_eV": null}], "formation_energy_with_fermi_level_at_valence_band_top_eV": {"+3": -10.76, "+2": -6.55, "+1": null}, "formation_energy_with_fermi_level_in_mid_gap_eV": -3.21, "growth_for_these_energies": {"favours_the_defect": "most", "chemical_potentials_from_elements_at_0_K_eV": {"Zr": -4.12, "Li": -2.01}, "in_equilibrium_with": ["solid LiNb₃O₈ from the Materials Project", "solid ZrO₂ from the Materials Project", "solid LiNbO₂ from the Materials Project"]}, "unpaired_electrons": {"+3": 0, "+2": 1}, "capture_of_a_carrier": {"charge_before": 2, "captures": "hole", "zero_phonon_line_eV": 4.21, "relaxation_energy_eV": 0.64, "mean_phonon_energy_meV": 82, "huang_rhys_factor": 7.8, "classical_barrier_to_nonradiative_capture_eV": 4.99, "emission_peak_if_radiative_eV": 3.57, "emission_width_at_300_K_eV": 0.56}}, "structure": {"cell": {"a": 5.137, "c": 13.885}, "sites": [["Li", "6a", 0, 0, 0], ["Nb", "6a", 0, 0, 0.2178], ["O", "18b", 0.0448, 0.3436, 0.2808]], "relaxed_in": "r²SCAN", "starting_structure": "a measured one from the Crystallography Open Database"}, "ground_state": {"method": "r²SCAN", "program": "our DFT code", "energy_above_hull_meV_per_atom": 0, "magnetic_order": "none"}, "notes_on_the_results": {"notes": ["Aligned by the mean electrostatic potential, HSE06's valence-band top lies 0.72 eV below r²SCAN's, and its conduction-band bottom 0.37 eV above r²SCAN's, whose gap is 3.94 eV with the supercell's settings. Unless it is said below, a deep level stays put while those edges move, so its depth changes by that edge's shift.", "With r²SCAN, VASP also relaxed the states that are stable or nearly so in a larger supercell, of 190 atoms whose images lie 13.7 Å apart, and corrected them likewise. That changed their energies by +0.14 eV at +3, +0.13 eV at +2 and +0.02 eV at +2 with the electron trapped. The results include those changes, while the structures, the relaxation that follows a capture and any other state's energy are the first cell's. Counting from the valence-band top, the first cell alone gave (+3/+2) at 4.32 eV; (+2/+1) not settled; (+1/0) not settled. A still larger cell might move (+3/+2) and the formation energy by up to as much again, either way.", "At the level (+3/+2) the electron is localised on a single Nb (one with 6 O neighbours). Its energy is taken from the orbital that it fills, in the distorted cell with that orbital empty, since r²SCAN would spread it out, and moves with the conduction-band bottom from r²SCAN to HSE06. The level (+2/+1) isn't given: a further electron may well be held like the one before it, but this method can't show how deeply. It isn't known whether the defect can turn negative.", "At a charge of +3, it has 6 O at 2.03 to 2.20 Å, where Li had 6 O at 2.05 to 2.24 Å. At a charge of +2 the defect has the localised electron. 48% of its orbital is on one Nb, with 18% on another Nb nearby. The first Nb's 6 bonds to O, of 1.86 to 2.21 Å, change by between −0.02 and +0.09 Å.", "At a charge of +2 the defect can capture a hole from the valence-band top, which frees 4.21 eV. The atoms then move, by 1.5 amu^½ Å in mass-weighted distance, and give 0.64 eV to phonons, so the emission peaks at 3.57 eV. Of that relaxation, 0.33 eV is the correction for the cell's size, mostly for the ions' polarisation beyond it. The motion and its forces are only those within the cell. By the forces that set off that motion, the phonons' mean energy is 82 meV, and so the Huang–Rhys factor is 7.8. That makes the band 0.54 eV wide at half its height in the cold, and 0.56 eV at 300 K. The two states' parabolas cross 5.0 eV up, which is the classical barrier to capture without light. Any error in HSE06's gap passes into these energies. Stiff modes rule the phonons' mean energy, so the Huang–Rhys factor is a lower bound. This isn't the light of a transition within Zr's own d or f shells, which wasn't calculated. The hole is taken from its band's edge, though by this method it first traps itself in this crystal, by 0.73 eV, which would lower the zero-phonon line by as much. In our tests in GaN, this method's emission peaks were 0.15 to 0.9 eV too low.", "By this method an electron also traps itself in the perfect crystal, by 0.37 eV, so no more than the rest of its depth binds it to the defect. Whether a charge more negative than +1 is stable isn't known, since that turns on an energy that this method can't give.", "These numbers aren't settled, and are only for information. With the Fermi level at the valence-band top, the formation energy came out at −1.57 eV or less at a charge of +1 and 3.45 eV or less at 0. A bound isn't a run's energy, but that of the next charge with a weakly bound carrier added.", "O₂ is taken as no richer than at 1000 K and 1 bar, and all else is at 0 K. With the Fermi level less than 3.59 eV above the valence-band top its energy is below zero, so it would form until it had pushed the Fermi level back.", "This defect has no settled list of stable charges in HSE06 or DD-RSH-CAM, so the functionals aren't compared on those, or on whether it has donor or acceptor levels. The one level that can be compared is (+3/+2): r²SCAN, HSE06 and DD-RSH-CAM put it 84%, 79% and 76% of the way up their gaps, and differ by 8% of the gap. Levels that aren't settled in r²SCAN, HSE06 or DD-RSH-CAM are left out of this comparison, and the functionals may differ more on those. These results aren't independent: each hybrid starts from r²SCAN's structures and spins and tries no other charge, and r²SCAN takes HSE06's band edges.", "Across a series of dopants on Li's site in this crystal, r²SCAN, HSE06 and DD-RSH-CAM mostly agree on the trend of the levels that all three give as values. Among 10 dopants, 13 pairs of those levels have the same charges and lie at least 5% of the gap apart in some functional, and all three put 11 of these pairs in the same order. That leaves out any level that one of them doesn't settle, on which they may agree less. On whether a dopant can turn positive, negative, both or neither anywhere in the gap, they agree for 7 of the 7 whose stable charges all three give."]}, "run_times": {"this_property": ["Our DFT code, r²SCAN single point (10 atoms, 108 k-points): 6 s on 4 vCPUs (AMD EPYC).", "Our DFT code, HSE06 single point with band energies (10 atoms, 4×4×4 k-mesh, bands at 5 k-points): 23 s on 16 vCPUs (AMD EPYC).", "Our DFT code, r²SCAN single point with band energies (10 atoms, 6×6×6 k-mesh, bands at 4 k-points): 8 s on 4 vCPUs (AMD EPYC).", "Our DFT code, r²SCAN DFPT Γ-point phonons, permittivity and Born charges with their ground state (10 atoms, 108 k-points, further k-points of its own for the field's response): 26 s on 4 vCPUs (AMD EPYC 9R45).", "pydefect, finite-size charge corrections, 24 runs: 2 to 4 s each on 4 vCPUs, summing to 60 s.", "Its runs, timed or not, include those on the perfect crystal, and any on an element, but not those behind its hull of competing phases."]}}